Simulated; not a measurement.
{"formula": "NH4Be2(BO3)F2", "space_group": "R3", "property": "refractive index and optical absorption", "method": {"name": "r²SCAN+rVV10 by independent particles, moved to HSE06's gap, without excitons, local fields, phonons or spin–orbit coupling", "program": "dft", "known_error": "In our tests on 54 crystals with direct gaps over 1.2 eV, it missed the refractive index measured below the gap by 3% on average, while Abbe numbers were about a quarter too high, and absorption near the edge was often only half the measured."}, "notes": ["Local fields would lower the index and the absorption most for light polarised perpendicular to its layers. In our tests on four layered semiconductors, that index less the one within the layers was 0.2 to 0.6 too high, so a large birefringence may be half the real one, and a small one many times too small or of the wrong sign.", "The onsets share the error of HSE06's gap. In our tests on 19 crystals other than halides to which it gave over 6 eV, HSE06 missed the measured gap, mostly an edge of absorption, by 0.65 eV on average, and was usually too narrow.", "The remaining notes are on the crystal's structure and ground state.", "The gap in r²SCAN+rVV10 is typically 20 to 30% too narrow, by our tests."], "values": {"refractive_index_at_long_wavelengths": 1.48, "electronic_permittivity": 2.19, "refractive_index_at_589_nm": 1.49, "refractive_index_at_589_nm_by_polarisation": {"across c": 1.5, "along c": 1.46}, "birefringence_at_long_wavelengths": 0.043, "birefringence_at_589_nm": 0.045, "abbe_number": 100, "onset_of_direct_absorption_at_1_per_μm_eV": 8.62, "onset_above_band_gap_eV": 0.56, "onset_of_direct_absorption_at_10_per_μm_eV": 10.06, "direct_absorption_at_589_nm_per_μm": 0, "efficiency_of_an_ideal_solar_cell_0.5_μm_thick_by_direct_absorption_percent": 0.0}, "structure": {"cell": {"a": 4.439, "c": 18.847}, "sites": [["N", "3a", 0, 0, 0], ["H", "3a", 0, 0, 0.0538], ["H", "9b", 0.08, 0.5424, 0.6493], ["Be", "3a", 0, 0, 0.1939], ["Be", "3a", 0, 0, 0.8011], ["B", "3a", 0, 0, 0.4986], ["O", "9b", 0.025, 0.6679, 0.1653], ["F", "3a", 0, 0, 0.2762], ["F", "3a", 0, 0, 0.7213]], "relaxed_in": "r²SCAN+rVV10", "starting_structure": "a calculated one from the Open Quantum Materials Database"}, "ground_state": {"method": "r²SCAN+rVV10", "program": "dft", "energy_above_hull_meV_per_atom": 0, "magnetic_order": "none"}, "notes_on_the_results": {"notes": ["Every transition is moved up by 1.40 eV, which makes the least direct gap 8.08 eV, as in HSE06. That is also its band gap, to within 0.02 eV.", "The transition across r²SCAN+rVV10's least direct gap, at Γ, is weak: its Kane energy 2|p|²/m is 0.14 eV, as a mean over polarisations (0.21 across c and 0.00 along c). That is summed over the 2 transitions within about 0.03 eV of the lowest. The first transition at that point whose mean Kane energy is 1 eV or more lies 0.53 eV higher.", "Direct absorption that is under 1 per μm, but can still matter in a thick piece, begins at the least direct gap of 8.08 eV.", "Some polarisation reaches 1 per μm at 8.61 eV, and at 9.20 eV all of them do, a spread of 0.59 eV. By axis, it is first reached at 8.61 eV across c and 9.20 eV along c.", "Up to 15 eV, the mean ε₂, smoothed, has 5 peaks, of which the lowest in energy and the most prominent are 2.8 at 10.3 eV, 1.4 at 11.1 eV, 1.5 at 12.6 eV and 2.0 at 14.3 eV."]}, "run_times": {"this_property": ["HSE06 single point with band energies (13 atoms, 49 k-points, bands at 4 k-points): 11 s on 16 vCPUs (AMD EPYC).", "r²SCAN+rVV10 single point with independent-particle optics, 2 runs (13 atoms, 196 k-points): 17 s (1 k-point for the optics, 24 empty bands) and 77 s (33 empty bands) on 4 vCPUs (AMD EPYC).", "Together these used 9.2 vCPU-minutes."]}}